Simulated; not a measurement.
{"formula": "CuMg2Co3O8", "space_group": "R3m", "property": "refractive index and optical absorption", "method": {"name": "r²SCAN+U by independent particles, moved to HSE06's gap, without excitons, local fields, phonons or spin–orbit coupling", "program": "dft"}, "notes": ["The onsets share the error of HSE06's gap. In our tests on nine magnetic oxides of copper, HSE06's gap was always wider than the measured one, by 1.4 eV on average.", "Coordinates of k are in the reciprocal axes of the conventional cell.", "The remaining notes are on the crystal's structure and ground state.", "r²SCAN binds monovalent Cu in oxides too weakly against divalent Cu and the metal, by about 0.1 eV for each Cu atom in our test against measurement. So it makes Cu₂O unstable against CuO and Cu, though the real one is stable.", "r²SCAN+U can choose the wrong magnetic order, or give one to a crystal that really has none."], "caution": "Some of these results are doubtful; see the notes after them.", "values": {"refractive_index_at_long_wavelengths": 2.95, "electronic_permittivity": 8.72, "refractive_index_at_589_nm": 1.58, "refractive_index_at_589_nm_by_polarisation": {"across c": 1.48, "along c": 1.99}, "birefringence_at_long_wavelengths": 0.404, "birefringence_at_589_nm": 0.518, "abbe_number": null, "onset_of_direct_absorption_at_1_per_μm_eV": 1.38, "onset_above_band_gap_eV": 0.25, "onset_of_direct_absorption_at_10_per_μm_eV": 1.38, "direct_absorption_at_589_nm_per_μm": 40, "efficiency_of_an_ideal_solar_cell_0.5_μm_thick_by_direct_absorption_percent": 25.9}, "structure": {"cell": {"a": 5.697, "c": 14.33}, "sites": [["Cu", "3a", 0, 0, 0], ["Mg", "3a", 0, 0, 0.2413], ["Mg", "3a", 0, 0, 0.6162], ["Co", "9b", 0.166, 0.834, 0.4524], ["O", "3a", 0, 0, 0.3813], ["O", "3a", 0, 0, 0.8568], ["O", "9b", 0.1536, 0.8464, 0.7123], ["O", "9b", 0.1808, 0.8192, 0.1911]], "relaxed_in": "r²SCAN+U (U = 2.3 eV on Co)", "starting_structure": "a calculated one from the Alexandria database"}, "ground_state": {"method": "r²SCAN+U", "program": "dft", "energy_above_hull_meV_per_atom": 58, "magnetic_order": "ferromagnetic"}, "notes_on_the_results": {"notes": ["The shift to HSE06's gap, of 0.86 eV, is probably set by d or f levels. It would then be false for the other transitions, and this spectrum far from the real one.", "Every transition is moved up by 0.86 eV, which makes the least direct gap 1.38 eV, as in HSE06. The band gap in HSE06 is 1.13 eV, and without phonons nothing is absorbed between the two.", "The transition across r²SCAN+U's least direct gap, at a point near k = (0.09, 0.09, 1.5), is weak: its Kane energy 2|p|²/m is 0.19 eV, as a mean over polarisations (0.28 across c and 0.01 along c). That is summed over the 2 transitions within about 0.03 eV of the lowest. No transition at that point up to 3.0 eV higher has a mean Kane energy of 1 eV. But absorption is strong just above that gap, so the transition across the least direct gap doesn't describe the edge.", "Up to 8 eV, the mean ε₂, smoothed, has peaks of 12 at 1.5 eV and 6.9 at 4.8 eV.", "Light of 589 nm lies above the direct gap, so the index there is the real part of a complex one, which we haven't tested and which can change fast with the wavelength. The mean index doesn't rise from 656 nm to 486, where it is 2.73 and 1.73, so it has no Abbe number.", "Sunlight (AM1.5G) offers 43.4 mA/cm² above the band gap of 1.13 eV, of which a film 500 nm thick on a mirror, with no reflection at its front, absorbs 33.8 by direct transitions. With only the radiative loss of a perfect absorber with that gap, a film's efficiency would be 25.9%. That is as uncertain as the absorption near the edge.", "The shift exceeds the gap that it corrects, so the strength of the absorption near the edge is uncertain. Where that absorption is strong, the index is uncertain too, even at long wavelengths. In a magnet one shift for all transitions is crude, and those within an ion's own shell, which colour many such crystals, are missing.", "If this gap lies between the filled and the empty d levels of Co, HSE06 may overstate it, since in pyrite it sets such levels over 1 eV farther apart than GW does (Zhang and Jiang, 2021, Front. Chem. 9, 747972). The onsets would then be too high, and the index too low.", "The remaining notes are on the crystal's structure and ground state.", "One compound that might be among its lowest competing phases, Cu₅Co₁₉O₃₂ (structure by analogy, space group R3m, with 56 atoms in its primitive cell), went uncalculated, so the energy above the hull may be too low.", "The crystal has moments on Cu, which has no U, and in our tests on such compounds the gap in r²SCAN+U was typically a third of HSE06's."], "on_the_method": {"known_error": "In our test on pyrite, in which so large a shift was set by d levels, this method put the edge of absorption over 1 eV too high."}}, "run_times": {"this_property": ["HSE06 single point with band energies (14 atoms, 4×4×4 k-mesh, bands at 3 k-points, spin-polarised): 69 s on 16 vCPUs (AMD EPYC).", "r²SCAN+U single point with independent-particle optics, 2 runs (14 atoms, 400 k-points, spin-polarised): 48 s (1 k-point for the optics, 33 empty bands) and 3.4 min (49 empty bands) on 16 vCPUs (AMD EPYC).", "Together these used 86 vCPU-minutes."]}}